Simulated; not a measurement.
{"formula": "Mg7TiH16", "space_group": "Fm-3m", "property": "plasma frequency and Fermi velocity", "method": {"name": "r²SCAN", "program": "The DFT code and BoltzTraP2 26.3.1", "known_error": "In our tests on 28 metals, its plasma frequencies missed the measured ones by 13% in the median and were mostly too high, most of all in the magnets Fe and FeSn, at 1.7 and 2.6 times the measured."}, "notes": ["BoltzTraP2 interpolated the bands from 2370 irreducible k-points. The sums over the Fermi surface are at 300 K, without spin–orbit coupling, averaged over magnetic domains. The plasma frequency is Drude's, unscreened. All electrons are taken to have one mean free path λ, which isn't calculated. Correlations that make electrons heavier are left out.", "These are the figures of the magnetic order that is given, and can change much with that order.", "The remaining notes are on the crystal's structure and ground state.", "r²SCAN can give a metal moments that are too large, or that the real one lacks, and can choose the wrong order."], "values": {"plasma_frequency_eV": 1.56, "rms_fermi_velocity_1e5_m_per_s": 4.86, "resistivity_times_mean_free_path_1e-16_ohm_m2": 104}, "structure": {"cell": {"a": 9.353}, "sites": [["Mg", "4a", 0, 0, 0], ["Mg", "24d", 0, 0.25, 0.25], ["Ti", "4b", 0.5, 0.5, 0.5], ["H", "32f", 0.1267, 0.1267, 0.1267], ["H", "32f", 0.3793, 0.3793, 0.3793]], "relaxed_in": "r²SCAN", "starting_structure": "a calculated one from the Materials Project"}, "ground_state": {"method": "r²SCAN", "program": "dft", "energy_above_hull_meV_per_atom": 82, "magnetic_order": "antiferromagnetic"}, "notes_on_the_results": {"notes": ["On their own k-mesh, these sums have 0.034 states per eV and atom at the Fermi level."]}, "run_times": {"this_property": ["r²SCAN single point with band energies, 13 runs (48 atoms, 512 k-points, spin-polarised): from 45 s (bands at 60 k-points) to 3.4 min (bands at 904 k-points) on 16 vCPUs (AMD EPYC), summing to 23 min.", "BoltzTraP2, band interpolation and Boltzmann transport, 6 runs (48 atoms): from 3 s (10 bands, 144 irreducible k-points) to 44 s (10 bands, 2,370 irreducible k-points) on 4 vCPUs (AMD EPYC), summing to 72 s.", "Together these used 6.2 vCPU-hours."]}}